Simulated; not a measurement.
{"formula": "KLiCdSe2", "space_group": "P3m1", "property": "orbital make-up of the electronic states", "method": {"name": "r²SCAN+rVV10, with Löwdin's projections of the states", "program": "our DFT code", "known_error": "In our tests on 61 crystals, our DFT code and VASP agreed within 0.05 eV on a centre and 1 point on a share nine times in ten, but another choice of orbitals often changes a share by 10 to 60% of itself, and typically moves a centre by 0.1 eV, or by 0.3 for an early metal's d and 0.7 for a metal's p."}, "notes": ["Our DFT code projects the states on free atoms' orbitals, made orthogonal by Löwdin's method, and our own script averages over energy, so counts and shares are approximate.", "A shell's centre is the mean energy of the middle 80% of its filled states, over all its element's atoms, and its marks are the means around their 10% and 90% points. Its count includes its share of the bonds, so a formally empty shell has one too.", "In our tests against measurement (in arXiv:1505.05245 and arXiv:2007.11150), r²SCAN put the d states of Zn and Cd 1.6 to 3.2 eV too high.", "Energies are from the valence-band top, and states are counted down to −17 eV. A shell may have gaps between its marks, so its centre is a mean and needn't be a level. Weight in a distant band can pull a mark far out, and the centre too.", "The shares of the highest filled and the lowest empty state are means over any states that are degenerate with them. Those within 0.3 eV can differ, since a flatter band nearby can outweigh that state.", "These states are calculated without spin–orbit coupling, which would split Se 4p.", "The remaining notes are on the crystal's structure and ground state.", "The gap in r²SCAN+rVV10 is typically 20 to 30% too narrow, by our tests."], "caution": "Some of these results are doubtful; see the notes after them.", "values": {"filled_shells": {"K 3p": {"electrons_per_atom": 6.0, "centre_eV": -13.19, "lower_mark_eV": -13.3, "upper_mark_eV": -12.9}, "Cd 4d": {"electrons_per_atom": 10.0, "centre_eV": -7.91, "lower_mark_eV": -8.1, "upper_mark_eV": -7.7}, "Se 4p": {"electrons_per_atom": 5.3, "centre_eV": -1.47, "lower_mark_eV": -3.4, "upper_mark_eV": -0.5}}, "shares_within_0.3_eV_of_the_valence_band_top_percent": {"Se 4p": 96, "Cd 4d": 1, "the rest": 2}, "shares_within_0.3_eV_of_the_conduction_band_bottom_percent": {"Se 4p": 13, "the rest": 87}, "shares_of_the_highest_filled_state_percent": {"Se 4p": 97, "Cd 4d": 2, "the rest": 1}, "shares_of_the_lowest_empty_state_percent": {"Se 4p": 7, "the rest": 93}}, "structure": {"cell": {"a": 4.351, "c": 7.842}, "sites": [["K", "1a", 0, 0, 0], ["Li", "1b", "1/3", "2/3", 0.3405], ["Cd", "1c", "2/3", "1/3", 0.5937], ["Se", "1b", "1/3", "2/3", 0.7179], ["Se", "1c", "2/3", "1/3", 0.2623]], "relaxed_in": "r²SCAN+rVV10", "starting_structure": "a calculated one, made by putting other elements into a structure from the Materials Project or the Crystallography Open Database and relaxing it with the learned potential PET-OMat"}, "ground_state": {"method": "r²SCAN+rVV10", "program": "our DFT code", "energy_above_hull_meV_per_atom": 0, "magnetic_order": "none"}, "notes_on_the_results": {"notes": ["The highest energy at which K 3p holds most of the states is −13.08 eV, and the next band begins 0.60 eV above that.", "The rest of the states lies in shells that aren't named, such as most elements' outer s, or in no orbital, as between the atoms. At the conduction-band bottom it is so large that the named shells are a poor description. Most metals' empty p shells aren't projected on, so their neighbours' counts and shares take in part of that weight."]}, "run_times": {"this_property": ["Our DFT code, r²SCAN+rVV10 single point with density of states (5 atoms, 196 k-points, 1,575-point k-mesh for the density of states): 16 s on 16 vCPUs (Intel Xeon)."]}}